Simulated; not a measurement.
{"formula": "NaIn2MoF8", "space_group": "C2/m", "property": "refractive index and optical absorption", "method": {"name": "r²SCAN+U by independent particles, moved to HSE06's gap, without excitons, local fields, phonons or spin–orbit coupling", "program": "dft", "known_error": "We have no test on magnets, and in our tests on 54 other crystals with direct gaps over 1.2 eV, it missed the refractive index measured below the gap by 3% on average."}, "notes": ["In a magnet one shift for all transitions is crude, and those within an ion's own shell, which colour many such crystals, are missing.", "Spin–orbit coupling, which is left out, may change the gap and this spectrum.", "The onsets share the error of HSE06's gap. In our one test on a magnet of a 4d or 5d metal HSE06's gap was about 2 eV wider than the measured one, and in 44 magnetic insulators of 3d metals it missed by 0.7 eV on average.", "Coordinates of k are in the reciprocal axes of the conventional cell.", "The remaining notes are on the crystal's structure and ground state.", "The gap in r²SCAN+U may be too narrow, but a U on Mo or W can also open a gap in a crystal that is really a metal.", "r²SCAN+U can choose the wrong magnetic order, or give one to a crystal that really has none."], "caution": "The crystal's structure or ground state is in some doubt; see the notes after the results.", "structure": {"cell": {"a": 8.569, "b": 7.299, "c": 6.028, "beta": 92.34}, "sites": [["Na", "2a", 0, 0, 0], ["In", "4i", 0.4483, 0, 0.2787], ["Mo", "2c", 0, 0, 0.5], ["F", "4i", 0.1936, 0, 0.3106], ["F", "4i", 0.3592, 0, 0.9464], ["F", "8j", 0.0748, 0.1939, 0.7325]], "relaxed_in": "r²SCAN+U (U = 2.7 eV on Mo)", "starting_structure": "a calculated one from the Alexandria database"}, "values": {"refractive_index_at_long_wavelengths": 1.65, "electronic_permittivity": 2.71, "refractive_index_at_589_nm": 1.69, "refractive_index_at_589_nm_by_polarisation": {"along b": 1.63, "at 5° from a": 1.63, "nearly perpendicular to the ab plane": 1.82}, "birefringence_at_long_wavelengths": 0.14, "birefringence_at_589_nm": 0.192, "abbe_number": 18, "onset_of_direct_absorption_at_1_per_μm_eV": 3.42, "onset_above_band_gap_eV": 0.05, "onset_of_direct_absorption_at_10_per_μm_eV": 4.0, "direct_absorption_at_589_nm_per_μm": 0, "efficiency_of_an_ideal_solar_cell_0.5_μm_thick_by_direct_absorption_percent": 1.5}, "ground_state": {"method": "r²SCAN+U", "program": "dft", "energy_above_hull_meV_per_atom": 24, "magnetic_order": "ferromagnetic", "kind_of_order_is_decided_in_this_method": false}, "notes_on_the_results": {"notes": ["Every transition is moved up by 0.21 eV, which makes the least direct gap 3.41 eV, as in HSE06. The band gap in HSE06 is 3.37 eV, and without phonons nothing is absorbed between the two.", "The transition across r²SCAN+U's least direct gap, at the zone-boundary point k = (0, 0, 0.5), is allowed: its Kane energy 2|p|²/m is 1.00 eV, as a mean over polarisations.", "Some polarisation reaches 1 per μm at 3.41 eV, and at 5.12 eV all of them do, a spread of 1.71 eV. The first polarisation lies nearly perpendicular to the ab plane and the last along b, 90° apart.", "Up to 10 eV, the mean ε₂, smoothed by 0.1 eV, has peaks of 1.5 at 4.2 eV, 1.3 at 5.5 eV, 2.0 at 6.2 eV and 2.6 at 9.3 eV.", "The remaining notes are on the crystal's structure and ground state.", "The lowest calculated mixture of competing phases rests on the fitted energy of Mo, with which that metal's compounds are usually off by 0.1 eV for each of its atoms, and seldom by over 0.3. Alloys and other metal-rich compounds of Mo are left out in r²SCAN+U, and one of them might lower the mixture.", "The magnetic order is undecided, since the lowest states are too close to rank with confidence.", "The gap depends on the order: in r²SCAN+U and on the same k-points, another state, with opposed spins and no net moment, has a gap that is 0.05 eV wider."]}, "run_times": {"this_property": ["HSE06 single point with band energies (12 atoms, 30 k-points, bands at 4 k-points, spin-polarised): 13 s on 16 vCPUs (AMD EPYC).", "PBEsol+U single point (12 atoms, 18 k-points, spin-polarised): 11 s on 4 vCPUs (Intel Xeon).", "HSE06 single point (12 atoms, 30 k-points, spin-polarised): 17 s on 16 vCPUs (Intel Xeon).", "r²SCAN+U single point with independent-particle optics (12 atoms, 200 k-points, 100-point k-mesh for the optics, 99 bands, k·p interpolation between the k-points, spin-polarised): 53 s on 16 vCPUs (Intel Xeon).", "r²SCAN+U single point with independent-particle optics (12 atoms, 200 k-points, 1 k-point for the optics, 26 empty bands, spin-polarised): 45 s on 16 vCPUs (Intel Xeon).", "Together these used 35 vCPU-minutes."]}}